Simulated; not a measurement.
{"formula": "Bi4As3Se", "space_group": "Pm", "property": "relaxed structure and formation energy", "method": {"name": "r²SCAN+rVV10", "program": "dft", "known_error": "On compounds with a large volume per atom in our tests, it missed measured formation enthalpies by 0.06 eV per atom and volumes by 1.7% on average. Its competing phases and elements may have used one too. Put on one zero, their energies agreed within 0.13 meV per atom in nine of ten, but about one magnetic run in fifty ended in another state."}, "notes": ["A learned potential took the relaxation's first steps, and DFT finished it. No distortion of lower symmetry was looked for, except any that an order of spins or orbitals brings, so the crystal may be unstable against one.", "The values with spin–orbit coupling rest on a further run, with no atom moved. All the others leave it out. In our tests on four compounds of Pb, formation energies lay 0.12 eV per atom below measured enthalpies on average without the coupling, and 0.03 below with it.", "The hull is built from a list of measured and predicted phases of these elements, in the same method. Most of those were relaxed by a learned potential and then loosely by DFT, which in a few left the potential's cell as it was.", "Without spin–orbit coupling, which lowers free atoms of Tl, Pb, Bi and Po, the cohesive energy is too high.", "The states at the Fermi level are averaged over about 0.1 eV.", "A label such as Bi1 counts that element's sites, in the structure's order.", "The formation energy is relative to rhombohedral Bi, grey As and trigonal Se.", "Our list of phases has no other structure of this formula, so none was compared."], "values": {"formation_energy_eV_per_atom": -0.068, "energy_above_hull_meV_per_atom": 58, "cohesive_energy_eV_per_atom": 2.83, "band_gap_eV": 0.0, "states_at_fermi_level_per_eV_per_atom": 0.36, "unenhanced_sommerfeld_coefficient_mJ_per_K2_per_mol_of_atoms": 0.85, "density_g_per_cm3": 8.55, "volume_Å3_per_atom": 27.67, "magnetic_order": "none", "formation_energy_with_spin_orbit_eV_per_atom": -0.029, "band_gap_with_spin_orbit_eV": 0.0, "states_at_fermi_level_with_spin_orbit_per_eV_per_atom": 0.33, "dimensions_of_bonding": 3, "is_polar": true, "nearest_neighbours_Å": {"Bi–As": 2.81, "Bi–Se": 2.92}, "neighbours": {"Bi1": "4 As (1 at 2.82, 2 at 2.90 and 1 at 3.25 Å) and 2 Se at 3.22 Å", "Bi2": "4 As (1 at 2.81, 2 at 3.06 and 1 at 3.24 Å) and 2 Se at 2.97 Å [BiAs₄Se₂ octahedron, uneven bonds, angles 84 to 97°]", "Bi3": "5 As (2 at 2.83, 1 at 2.88 and 2 at 3.26 Å) and 1 Se at 3.24 Å", "Bi4": "5 As (2 at 2.82, 1 at 3.12 and 2 at 3.24 Å) and 1 Se at 2.92 Å [BiAs₅Se octahedron, uneven bonds, angles 79 to 97°]", "As1 and As2": "6 Bi (3 at 2.81 to 2.83 and 3 at 3.24 to 3.26 Å)", "As3": "6 Bi at 2.88 to 3.12 Å", "Se": "6 Bi at 2.92 to 3.24 Å"}, "lowest_mixture_of_other_formulas": [{"formula": "BiAs", "space_group": "R3m", "share_of_atoms": 0.75, "formation_energy_eV_per_atom": -0.046, "structure_is_by_analogy": true}, {"formula": "Bi2Se3", "space_group": "R-3m", "share_of_atoms": 0.208, "formation_energy_eV_per_atom": -0.439, "structure_is_from": "the Materials Project"}, {"formula": "Bi", "share_of_atoms": 0.042}], "energy_above_that_mixture_meV_per_atom": 58}, "structure": {"cell": {"a": 7.433, "b": 4.116, "c": 7.583, "beta": 107.42}, "sites": [["Bi", "1a", 0, 0, 0], ["Bi", "1a", 0.4833, 0, 0.4837], ["Bi", "1b", 0.0049, 0.5, 0.5122], ["Bi", "1b", 0.4978, 0.5, 0.0174], ["As", "1a", 0.2074, 0, 0.7438], ["As", "1a", 0.7057, 0, 0.2431], ["As", "1b", 0.2114, 0.5, 0.2457], ["Se", "1b", 0.7021, 0.5, 0.7435]], "relaxed_in": "r²SCAN+rVV10", "before_relaxation": {"source": "a calculated one from the Alexandria database", "space_group": "Pm", "cell": {"a": 7.565, "b": 4.171, "c": 7.637, "beta": 107.77}, "sites": [["Bi", "1a", 0, 0, 0], ["Bi", "1a", 0.4845, 0, 0.4846], ["Bi", "1b", 0.0059, 0.5, 0.5142], ["Bi", "1b", 0.4989, 0.5, 0.019], ["As", "1a", 0.2085, 0, 0.7461], ["As", "1a", 0.7069, 0, 0.2451], ["As", "1b", 0.2106, 0.5, 0.2463], ["Se", "1b", 0.7023, 0.5, 0.7443]]}}, "notes_on_the_results": {"notes": ["No moments survive from a start with parallel spins."]}, "run_times": {"relaxation_and_ground_state": ["The learned potential PET-MAD, first guess at the structure, which DFT may not use (8 atoms): 12 s on 4 vCPUs (Intel Xeon).", "r²SCAN+rVV10 single point, 2 runs (8 atoms): 14 s (144 k-points, light settings) and 16 s (48 k-points, spin-polarised) on 4 vCPUs (AMD EPYC).", "r²SCAN+rVV10 single point (8 atoms, 144 k-points, spin-polarised, light settings): 11 s on 16 vCPUs (AMD EPYC).", "r²SCAN+rVV10 relaxation, 2 runs (8 atoms): 22 s (168 k-points, 11 steps) and 31 s (384 k-points, 8 steps) on 16 vCPUs (AMD EPYC).", "r²SCAN+rVV10 single point with band energies (8 atoms, 240 k-points, bands at 311 k-points): 25 s on 16 vCPUs (AMD EPYC).", "r²SCAN+rVV10 single point with density of states (8 atoms, 80 k-points, 640-point k-mesh for the density of states): 12 s on 16 vCPUs (AMD EPYC).", "r²SCAN+rVV10+SOC single point with density of states (8 atoms, 80 k-points, 640-point k-mesh for the density of states): 52 s on 16 vCPUs (AMD EPYC).", "Together these used 44 vCPU-minutes."]}}